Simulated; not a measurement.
{"formula": "La2ScAg3Sn4", "space_group": "P-4m2", "property": "orbital make-up of the electronic states", "method": {"name": "r²SCAN, with Löwdin's projections of the states", "program": "our DFT code", "known_error": "In our tests on 61 crystals, our DFT code and VASP agreed within 0.05 eV on a centre and 1 point on a share nine times in ten, but another choice of orbitals often changes a share by 10 to 60% of itself, and typically moves a centre by 0.1 eV, or by 0.3 for an early metal's d and 0.7 for a metal's p."}, "notes": ["Our DFT code projects the states on free atoms' orbitals, made orthogonal by Löwdin's method, and our own script averages over energy, so counts and shares are approximate.", "A shell's centre is the mean energy of the middle 80% of its filled states, over all its element's atoms, and its marks are the means around their 10% and 90% points. Its count includes its share of the bonds, so a formally empty shell has one too.", "Energies are from the Fermi level, and states are counted down to −12 eV, or −17 for La 5d, Sc 3d, Sn 5s and Sn 5p. A shell may have gaps between its marks, so its centre is a mean and needn't be a level. Weight in a distant band can pull a mark far out, and the centre too.", "Densities of states are of both spins, and are converged to about 5%, except beside narrow peaks and in dips. Those at the Fermi level are averaged over about 0.1 eV, so beside a steep edge they take in its tail.", "The rest of the states lies in shells that aren't named, such as most elements' outer s, or in no orbital, as between the atoms. Most metals' empty p shells aren't projected on, so their neighbours' counts and shares take in part of that weight.", "The d shells of La and Sc are wide enough to take in part of the neighbours' states, so their weight in the filled states and at the Fermi level can be too high.", "The f shell of La is empty in the free atom, so its count is mixed in from other states, and its weight in the filled states and at the Fermi level depends much on the projection.", "These states are calculated without spin–orbit coupling, which would split Sn 5p."], "caution": "Some of these results are doubtful; see the notes after them.", "structure": {"cell": {"a": 4.607, "c": 11.993}, "sites": [["La", "2g", 0, 0.5, 0.2625], ["Sc", "1a", 0, 0, 0], ["Ag", "1b", 0.5, 0.5, 0], ["Ag", "2g", 0, 0.5, 0.6343], ["Sn", "1c", 0.5, 0.5, 0.5], ["Sn", "1d", 0, 0, 0.5], ["Sn", "2g", 0, 0.5, 0.8565]], "relaxed_in": "r²SCAN", "starting_structure": "a calculated one from the Alexandria database"}, "values": {"filled_shells": {"La 5d": {"electrons_per_atom": 2.0, "centre_eV": -2.28, "lower_mark_eV": -6.7, "upper_mark_eV": -0.5}, "La 4f": {"electrons_per_atom": 0.2, "centre_eV": -1.54, "lower_mark_eV": -4.8, "upper_mark_eV": -0.4}, "Sc 3d": {"electrons_per_atom": 1.7, "centre_eV": -1.72, "lower_mark_eV": -5.4, "upper_mark_eV": -0.6}, "Ag 4d": {"electrons_per_atom": 9.8, "centre_eV": -5.46, "lower_mark_eV": -6.2, "upper_mark_eV": -4.4}, "Sn 5s": {"electrons_per_atom": 1.5, "centre_eV": -7.62, "lower_mark_eV": -9.6, "upper_mark_eV": -3.0}, "Sn 5p": {"electrons_per_atom": 3.1, "centre_eV": -2.66, "lower_mark_eV": -6.0, "upper_mark_eV": -0.9}}, "states_at_the_fermi_level_per_eV_per_atom": 0.23, "mean_states_per_eV_per_atom_in_ranges_from_the_fermi_level": {"−1.5 to 0 eV": 0.47, "−0.3 to 0 eV": 0.22, "0 to 0.3 eV": 0.6, "0 to 1.5 eV": 1.68}, "shares_at_the_fermi_level_percent": {"La 5d": 36, "Sn 5p": 20, "Sc 3d": 20, "Sn 5s": 5, "La 4f": 4, "Ag 4d": 4, "the rest": 9}, "states_at_the_fermi_level_per_eV_per_atom_of_its_element": {"La 5d": 0.42, "La 4f": 0.05, "Sc 3d": 0.46, "Ag 4d": 0.031, "Sn 5s": 0.029, "Sn 5p": 0.12}}, "ground_state": {"method": "r²SCAN", "program": "our DFT code", "energy_above_hull_meV_per_atom": 76, "magnetic_order": "none"}, "notes_on_the_results": {"notes": ["Averaged over about 0.1 eV, the curve that gives the ranges' means has 0.123 at its own Fermi level, so the figures at the Fermi level depend much on how the states are smeared and sampled.", "Within 1.5 eV of the Fermi level the density of states, per eV and atom and averaged over about 0.1 eV, is highest (7.43) at +1.45 eV. Within 1.5 eV of the Fermi level it is lowest (0.12) at −0.05 eV."]}, "run_times": {"this_property": ["Our DFT code, r²SCAN single point with density of states (10 atoms, 192 k-points, 1,176-point k-mesh for the density of states): 37 s on 16 vCPUs (AMD EPYC)."]}}